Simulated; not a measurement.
{"formula": "MgPd9Ga2", "space_group": "P4/mmm", "property": "electric field gradients and quadrupole couplings", "method": {"name": "r²SCAN", "program": "our DFT code", "known_error": "In our tests on 74 crystals, 83 quadrupole couplings of various elements lay typically 10% from the measured ones, and within 25% four times in five, though small ones can be far off."}, "notes": ["The gradients are for atoms at rest. Vzz is the tensor's principal value of largest size. A coupling is the size of eQVzz/h, for the isotope's tabulated quadrupole moment Q (Stone, IAEA, INDC(NDS)-0833, 2021). A site's number counts its element's sites in the structure's order."], "caution": "Some of these results are doubtful; see the notes after them.", "structure": {"cell": {"a": 3.909, "c": 11.646}, "sites": [["Mg", "1a", 0, 0, 0], ["Pd", "1c", 0.5, 0.5, 0], ["Pd", "2e", 0, 0.5, 0.5], ["Pd", "2h", 0.5, 0.5, 0.3354], ["Pd", "4i", 0, 0.5, 0.1718], ["Ga", "2g", 0, 0, 0.335]], "relaxed_in": "r²SCAN", "starting_structure": "a calculated one from the Alexandria database"}, "values": {"sites": {"Mg": {"Vzz_1e21_V_per_m2": 0.14, "asymmetry": 0.0, "isotope": "25Mg", "quadrupole_coupling_size_MHz": 0.658, "highest_NQR_line_MHz": 0.197}, "Pd1": {"Vzz_1e21_V_per_m2": -3.96, "asymmetry": 0.0, "isotope": "105Pd", "quadrupole_coupling_size_MHz": 63.2, "highest_NQR_line_MHz": 19.0}, "Pd2": {"Vzz_1e21_V_per_m2": -4.1, "asymmetry": 0.24, "isotope": "105Pd", "quadrupole_coupling_size_MHz": 65.4, "highest_NQR_line_MHz": 19.4}, "Pd3": {"Vzz_1e21_V_per_m2": -3.18, "asymmetry": 0.0, "isotope": "105Pd", "quadrupole_coupling_size_MHz": 50.7, "highest_NQR_line_MHz": 15.2}, "Pd4": {"Vzz_1e21_V_per_m2": -3.35, "asymmetry": 0.09, "isotope": "105Pd", "quadrupole_coupling_size_MHz": 53.5, "highest_NQR_line_MHz": 16.0}, "Ga": {"Vzz_1e21_V_per_m2": -0.42, "asymmetry": 0.0, "Vzz_axis": "along c", "isotope": "69Ga", "quadrupole_coupling_size_MHz": 1.72, "highest_NQR_line_MHz": 0.861}}}, "ground_state": {"method": "r²SCAN", "program": "our DFT code", "energy_above_hull_meV_per_atom": 47, "magnetic_order": "none"}, "notes_on_the_results": {"notes": ["By Löwdin's projections, Ga's p orbital along the axis of Vzz holds 0.72 electrons, and the two across it 0.69 each on average. These counts move charge from anions to cations, so they compare only between sites with like neighbours, and to about 0.03 electron. In our tests an imbalance of under 0.2 electron followed the gradient poorly.", "The gradient at Pd1, Pd2, Pd3 and Pd4 is what is left of large parts that cancel. In our repeats of gradients over 0.3 × 10²¹ V/m² that passed our other checks, our DFT code's and VASP's sizes differed by over a quarter at 3 of 36 sites of Pd and 12 of 55 of Pt.", "At Mg, Pd1, Pd2, Pd3 and Pd4, a coarser mesh of k-points may change the gradient by up to a quarter, or by 0.04 × 10²¹ V/m² where it is small."]}, "run_times": {"this_property": ["Our DFT code, r²SCAN single point with electric field gradients (12 atoms, 1,024 k-points): 8 s on 16 vCPUs (AMD EPYC).", "Our DFT code, r²SCAN single point with electric field gradients (12 atoms, 486 k-points): 35 s on 4 vCPUs (Intel Xeon).", "Our DFT code, r²SCAN single point (12 atoms, 486 k-points): 58 s on 4 vCPUs (Intel Xeon).", "Together these used 8.3 vCPU-minutes."]}}